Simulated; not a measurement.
{"material": "amorphous Ge₂₃Si₅Te₆₂Se₁₀", "nominal_atomic_percent": {"Ge": 23.0, "Se": 10.0, "Si": 5.0, "Te": 62.0}, "how_its_cells_were_made": "A learned potential (a NEP) cooled 6 melts of about 100 atoms (starting temperature 1200 K) at 0.7 K/ps, under 0.3 GPa, and another, PET-MAD, annealed them. VASP, in r²SCAN+rVV10 without spin, then relaxed each glass's atoms and volume at 0 K. The melts were cooled under a load, which was chosen to bring six trial glasses near their measured densities. So fast a quench leaves more disorder than a real glass has, and the composition may really crystallise or unmix.", "cell": "Number 3 of 6. One cell's values scatter about the glass's.", "atoms_in_the_cell": {"Ge": 23, "Se": 10, "Si": 5, "Te": 62}, "structure": {"method": "A learned potential's quench, last relaxed in r²SCAN+rVV10 by our DFT code.", "cubic_cell_side_angstrom": 14.964, "positions_angstrom": {"Ge": [[13.84, 7.89, 2.51], [8.11, 7.95, 10.87], [3.65, 12.35, 10.48], [2.4, 5.5, 0.21], [13.27, 13.53, 0.32], [6.91, 13.16, 0.78], [6.06, 8.4, 3.67], [3.69, 8.22, 5.94], [6.55, 0.19, 7.7], [7.78, 4.27, 12.17], [7.89, 6.34, 13.59], [2.11, 4.63, 8.24], [10.58, 10.68, 8.88], [4.9, 5.51, 10.36], [14.1, 11.12, 0.25], [4.73, 1.68, 10.13], [0.77, 11.28, 8.16], [4.82, 2.53, 1.64], [7.74, 13.27, 4.63], [10.33, 9.31, 14.35], [1.76, 7.05, 8.96], [10.86, 12.11, 12.52], [1.71, 0.4, 1.24]], "Se": [[7.08, 1.0, 9.85], [13.5, 5.11, 10.75], [3.76, 0.96, 0.15], [8.93, 10.83, 12.91], [0.52, 0.55, 8.21], [1.72, 3.27, 10.16], [0.67, 3.85, 6.5], [6.0, 12.02, 10.92], [5.26, 11.82, 14.6], [1.63, 6.91, 11.35]], "Si": [[14.26, 2.41, 7.67], [13.69, 14.61, 9.29], [13.02, 3.13, 9.65], [5.54, 13.23, 12.81], [0.7, 4.84, 11.44]], "Te": [[5.7, 13.76, 3.05], [2.25, 10.38, 11.54], [4.72, 6.31, 4.49], [11.59, 14.78, 7.84], [12.43, 5.46, 6.92], [14.44, 12.44, 10.25], [8.99, 11.23, 3.69], [9.38, 0.32, 4.82], [13.26, 1.21, 11.27], [11.27, 1.56, 1.76], [1.65, 11.36, 14.1], [1.14, 2.37, 2.94], [13.22, 2.97, 0.29], [12.88, 14.46, 2.76], [5.32, 3.42, 12.26], [1.8, 13.74, 4.97], [4.65, 10.33, 4.75], [6.48, 8.77, 1.15], [11.11, 14.28, 13.95], [7.21, 14.85, 13.75], [1.19, 7.58, 5.52], [10.55, 3.46, 9.23], [8.47, 8.23, 4.72], [10.28, 12.97, 10.1], [13.5, 7.27, 14.88], [1.6, 8.39, 2.25], [3.23, 12.63, 7.88], [7.28, 1.8, 5.79], [3.94, 0.39, 7.48], [12.12, 5.63, 4.12], [12.82, 10.35, 2.82], [8.15, 9.55, 8.84], [9.73, 4.18, 4.11], [12.11, 8.81, 9.83], [14.59, 12.29, 5.94], [11.94, 9.11, 5.29], [10.16, 7.21, 12.42], [9.88, 2.75, 11.92], [12.65, 1.63, 5.91], [4.9, 4.98, 0.77], [2.3, 8.06, 14.54], [10.51, 7.24, 7.82], [1.87, 12.97, 2.32], [3.7, 2.17, 3.98], [1.21, 5.45, 2.51], [8.36, 5.76, 5.93], [1.17, 3.73, 13.65], [7.57, 5.55, 9.76], [4.64, 4.11, 7.9], [11.49, 11.56, 6.59], [3.44, 14.48, 11.97], [6.2, 8.14, 12.65], [8.84, 3.39, 0.19], [12.66, 10.23, 13.1], [11.63, 5.34, 0.62], [4.02, 8.35, 8.56], [7.22, 12.72, 7.12], [9.4, 12.55, 1.34], [14.69, 8.39, 7.75], [7.34, 1.93, 2.02], [0.04, 0.28, 14.25], [8.12, 6.37, 1.21]]}}, "density": {"method": "The volume that VASP's r²SCAN+rVV10 gave after the learned potential's quench.", "known_error": "It was about 4% under the measured density in 32 chalcogenide glasses and films.", "g_per_cm3": 5.21}, "thermal_conductivity": {"method": "Calculated by the harmonic theory of Allen and Feldman, in r²SCAN+rVV10 without spin, by our plane-wave PAW DFT code. That relaxed the cell's atoms again at its volume, to 0.003 eV/Å, and found its force constants by perturbation theory, at 300 eV and Γ. They were interpolated to 4×4×4 wavevectors, with the long-ranged forces of the Born charges. A mode's diffusivity sums its couplings to the others by the heat flux, and we gave that sum's delta function a Gaussian's standard deviation of 0.3 meV, which is four spacings of the lower half of the modes. The modes have Bose–Einstein statistics, and the structure is frozen at every temperature. Anharmonicity, the long free paths of sound waves, any electrons' heat and a film's interfaces are left out.", "known_error": "It usually reads low, and it failed its check on changes. For about 35 chalcogenide glasses and films at room temperature, it gave a median of about 0.75 of the measured value, and 0.6 to 1.15 for eight in ten. Most bulk selenides read about 0.7, as did Ge₂Sb₂Te₅, the best-measured film, while one laboratory's films and two Te-rich glasses mostly read high. It followed the changes among bulk Ge–Ga–Se glasses, but among like tellurides it did worse than assuming none. Other temperatures are unchecked, and many such glasses soften or crystallise below 600 K.", "at_300_k_w_per_m_k": 0.125, "along_x_y_and_z_at_300_k_w_per_m_k": [0.119, 0.124, 0.13], "by_temperature_w_per_m_k": {"100 K": 0.118, "150 K": 0.122, "200 K": 0.123, "250 K": 0.124, "300 K": 0.125, "400 K": 0.125, "500 K": 0.125, "600 K": 0.125}}, "dielectric_response": {"method": "Perturbation theory in r²SCAN+rVV10 by our DFT code, on one shifted k-point, with the ions' part from the harmonic modes at Γ. One soft mode can dominate that part in a cell.", "known_error": "These weren't checked against measurements, and defect levels in a quenched cell's gap can inflate them. In 99 chalcogenide cells the electronic constant was a median 6% above that of a method in VASP, and the static one 9%. In this cell, the program warned that the k-points may be too few for this response.", "electronic_dielectric_constant": 14.4, "static_dielectric_constant": 27.3, "mean_born_charges_e": {"Ge": 2.12, "Se": -1.67, "Si": 2.13, "Te": -0.69}}, "run_times": ["r²SCAN+rVV10 relaxation, perturbation theory with a field and Allen–Feldman sums in our DFT code (100 atoms): 3,000 s on 16 vCPUs (AMD EPYC)."]}